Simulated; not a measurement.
{"formula": "CeI3Br", "space_group": "Cmcm", "property": "electric field gradients and quadrupole couplings", "method": {"name": "r²SCAN+rVV10", "program": "dft", "known_error": "In our tests on 74 crystals, 83 quadrupole couplings of various elements lay typically 10% from the measured ones, and within 25% four times in five, though small ones can be far off."}, "notes": ["The gradients are for atoms at rest. Vzz is the tensor's principal value of largest size. A coupling is the size of eQVzz/h, for the isotope's tabulated quadrupole moment Q (Stone, IAEA, INDC(NDS)-0833, 2021). A site's number counts its element's sites in the structure's order.", "Spin–orbit coupling is left out, which can move the gradients at and beside Ce and I. In our tests it moved some heavy elements' by next to nothing, and Bi's in Bi₂Se₃ by over half.", "The remaining notes are on the crystal's structure and ground state.", "r²SCAN leaves the 4f electron of trivalent Ce at the Fermi level, which can make an insulator a metal. A partly filled 4f shell has several states in r²SCAN, and a calculation can end in one that is up to 0.1 eV per atom above the lowest.", "With spin–orbit coupling a gap in r²SCAN+rVV10 is usually too narrow, so it needn't be nearer the real one than the gap without."], "caution": "The crystal's structure or ground state is in some doubt; see the notes after the results.", "values": {"sites": {"Ce": {"Vzz_1e21_V_per_m2": null}, "I1": {"Vzz_1e21_V_per_m2": 10.0, "asymmetry": 0.22, "isotope": "127I", "quadrupole_coupling_size_MHz": 167, "highest_NQR_line_MHz": 49.6}, "I2": {"Vzz_1e21_V_per_m2": -20.0, "asymmetry": 0.05, "isotope": "127I", "quadrupole_coupling_size_MHz": 332, "highest_NQR_line_MHz": 99.5}, "Br": {"Vzz_1e21_V_per_m2": 6.05, "asymmetry": 0.16, "Vzz_axis": "along b (towards a neighbouring Ce)", "isotope": "79Br", "quadrupole_coupling_size_MHz": 45.2, "highest_NQR_line_MHz": 22.7}}}, "structure": {"cell": {"a": 4.466, "b": 17.707, "c": 10.944}, "sites": [["Ce", "4c", 0, 0.1181, 0.25], ["I", "4c", 0, 0.953, 0.25], ["I", "8f", 0, 0.3828, 0.5546], ["Br", "4c", 0, 0.2686, 0.25]], "relaxed_in": "r²SCAN+rVV10", "starting_structure": "a calculated one from the Alexandria database"}, "ground_state": {"method": "r²SCAN+rVV10", "program": "dft", "energy_above_hull_meV_per_atom": 141, "magnetic_order": "none"}, "notes_on_the_results": {"notes": ["In 10²¹ V/m², Vzz comes out as −17.2 (asymmetry 0.25) at Ce. That isn't given as a value, since the f shell may be partly filled, and this calculation can't be relied on for which of its orbitals are filled.", "By Löwdin's projections, Br's p orbital along the axis of Vzz holds 1.67 electrons, and the two across it 1.79 each on average. These counts move charge from anions to cations, so they compare only between sites with like neighbours, and to about 0.03 electron. In our tests an imbalance of under 0.2 electron followed the gradient poorly.", "The remaining notes are on the crystal's structure and ground state.", "At its size, the gap in r²SCAN+rVV10 is typically 20 to 40% too narrow, by our tests, and can be under half the real one.", "Its Ce comes out tetravalent, with no moment, which is doubtful in a compound without N, O, F or Cl: in our tests Ce was trivalent in all 30 such compounds that had a gap and a measured structure, though most of their formulas ask for that. So the real crystal, if it exists, may have moments on Ce, and then a narrower gap or none, whatever the method's usual error."]}, "run_times": {"this_property": ["r²SCAN+rVV10 single point with electric field gradients (10 atoms, 120 k-points): 3.0 min on 4 vCPUs (Intel Xeon).", "r²SCAN+rVV10 single point (10 atoms, 120 k-points): 3.4 min on 4 vCPUs (Intel Xeon).", "Together these used 26 vCPU-minutes."]}}